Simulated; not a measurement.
{"formula": "InNbO4", "space_group": "C2/m", "property": "point defect", "of": {"defect": "Nb on In's site"}, "method": {"name": "HSE06 supercell at one k-point, with the atoms held where r²SCAN left them after a search in PBEsol, and corrected for its size", "program": "VASP 6.6.1, with our DFT code for the band gap and the permittivities, and pydefect 0.10.1 for the correction"}, "notes": ["Charges from +2 to −2 were calculated, in a supercell of 72 atoms whose images lie 9.9 Å apart. There, at one mean-value k-point, away from Γ, VASP relaxed 20 defect structures with PBEsol, and then, with r²SCAN, the best at each charge that the defect held. A relaxation stops, often at its first step in the second functional, once it is predicted to gain under 4 meV more in the first or 8 meV in the second, and that gain is counted. One that runs out of steps may have up to 50 meV left. The size correction (after Kumagai and Oba) uses a static permittivity of 11 to 32 by axis.", "VASP then ran HSE06 on five of the defect's structures and on the perfect cell, with the atoms held. Those are the states that were stable in r²SCAN or might become so, with any other spin that lay lowest in PBEsol but that neither of the two could hold, and the hybrid hasn't tested any other charge. The valence-band top is the perfect cell's highest level, moved by r²SCAN's step from its k-point to the true top, and the gap of 5.1 eV is HSE06's by our DFT code.", "Each charge's spin was chosen at a k-point that splits degenerate levels, and in PBEsol unless another came close there, so a higher one may be the true one. Only the nearest neighbours are listed, so longer bonds may be left out.", "The remaining notes are on the crystal's structure and ground state.", "In a wide-gap oxide of Ti, V, Nb, Ta, Mo or W, the gap in r²SCAN is typically 0 to 15% below the measured edge of absorption, by our tests."], "caution": "Some of these results are doubtful; see the notes after them.", "values": {"host_band_gap_eV": 5.05, "stable_charges": [2, 1, 0, -1], "further_charges_may_be_stable": true, "transition_levels": [{"charges": "+2/+1", "above_valence_band_eV": 3.68, "below_conduction_band_eV": 1.38}, {"charges": "+1/0", "above_valence_band_eV": 4.07, "below_conduction_band_eV": 0.98}, {"charges": "0/-1", "above_valence_band_eV": 4.52, "below_conduction_band_eV": 0.53}]}, "structure": {"cell": {"a": 13.252, "b": 3.89, "c": 6.967, "beta": 107.35}, "sites": [["In", "4i", 0.1942, 0, 0.2986], ["Nb", "4i", 0.0985, 0, 0.7177], ["O", "4i", 0.0502, 0, 0.3695], ["O", "4i", 0.1312, 0, 0.9877], ["O", "4i", 0.2468, 0, 0.6472], ["O", "4i", 0.3731, 0, 0.3051]], "relaxed_in": "r²SCAN", "starting_structure": "a calculated one from the Open Quantum Materials Database"}, "ground_state": {"method": "r²SCAN", "program": "our DFT code", "energy_above_hull_meV_per_atom": 45, "magnetic_order": "none"}, "notes_on_the_results": {"notes": ["A carrier is widely spread in the hybrid. In so small a cell its exchange with itself and the size correction then make its level too deep, so that isn't settled.", "A charge of −2 isn't counted, since its last carriers are probably the band's own, which only so small a cell holds near the defect.", "As the Fermi level rises through the gap, the defect's charge seems to go from +2 to +1, then 0, then −1, then −2. (+2/+1) lies 3.68 eV above the valence-band top and 1.38 eV below the conduction-band bottom. (+1/0) lies 4.07 eV above the valence-band top and 0.98 eV below the conduction-band bottom. (0/−1) lies 4.52 eV above the valence-band top and 0.53 eV below the conduction-band bottom. (−1/−2) isn't settled, and came out 4.86 eV above the valence-band top and 0.19 eV below the conduction-band bottom.", "Counting from the valence-band top, the study from r²SCAN's energies, in the same gap, has (+2/+1) at 3.66 eV; (+1/0) at 4.04 eV; (0/−1) at 4.76 eV.", "At a charge of +2, it has 6 O at 1.88 to 2.29 Å, where In had 6 O at 2.08 to 2.36 Å. At a charge of +1, with one unpaired electron and 56% of the atoms' spin on one Nb, it has 6 O at 1.90 to 2.29 Å, where In had 6 O at 2.08 to 2.36 Å. At a charge of 0, with two unpaired electrons and 77% of the atoms' spin on three Nb, it has 6 O at 1.88 to 2.30 Å, where In had 6 O at 2.08 to 2.36 Å. At a charge of −1, with three unpaired electrons and 72% of the atoms' spin on three Nb, it has 6 O at 1.91 to 2.33 Å, where In had 6 O at 2.08 to 2.36 Å. At a charge of −2, with two unpaired electrons and 60% of the atoms' spin on three Nb, it has 6 O at 1.92 to 2.33 Å, where In had 6 O at 2.08 to 2.36 Å.", "At a charge of 0, HSE06 leaves a force of 1.3 eV/Å, net of any in the perfect cell, on an atom, so that state might gain up to some tenths of an eV by relaxing. At a charge of −1 and −2 a carrier has a wide orbital, which in so small a cell gains up to 0.13 eV too much by exchange with itself, so it may be bound that much less.", "Where Nb has a partly filled d or f shell, its levels are less sure, since its structures and spins come from semilocal functionals, and a hybrid too can misplace such a shell. That near the conduction-band bottom, and at so high a charge, (−1/−2) may not lie in the gap at all, given the error of the correction for the cell's size.", "In the study in r²SCAN, the last electron at a charge of −1 is bound hardly more deeply, if at all, than one that traps itself in the perfect crystal, which gains 0.53 eV with its self-interaction avoided. So it may belong or pass to the host, and that charge may not be stable. In such a compound of Nb, HSE06's gap may be too wide as well as too narrow, and the levels' depths err with it.", "The remaining notes are on the crystal's structure and ground state.", "The crystal lies 45 meV per atom above another structure of this formula, a measured one (COD 1524100) in space group P2/c."], "on_the_method": {"known_error": "This sort of defect wasn't checked systematically, but donors' levels deeper than 0.1 eV were 0.3 eV from measured ones on average, and anion vacancies' 0.5 eV."}}, "run_times": {"this_property": ["Our DFT code, r²SCAN single point (12 atoms, 72 k-points): 7 s on 4 vCPUs (Intel Xeon).", "Our DFT code, HSE06 single point with band energies (12 atoms, 36 k-points, bands at 5 k-points): 40 s on 16 vCPUs (Intel Xeon).", "Our DFT code, r²SCAN single point with band energies (12 atoms, 135 k-points, bands at 4 k-points): 13 s on 4 vCPUs (Intel Xeon).", "Our DFT code, r²SCAN DFPT Γ-point phonons, permittivity and Born charges with their ground state (12 atoms, 72 k-points, further k-points of its own for the field's response): 22 s on 16 vCPUs (AMD EPYC).", "pydefect, finite-size charge corrections, 23 runs: 2 to 4 s each on 4 vCPUs, summing to 57 s.", "Its runs, timed or not, include those on the perfect crystal, and the semilocal search for the defect's structures."]}}